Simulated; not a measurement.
{"formula": "Hf4AlAsN2", "space_group": "P-6m2", "property": "orbital make-up of the electronic states", "method": {"name": "r²SCAN, with Löwdin's projections of the states", "program": "our DFT code", "known_error": "In our tests on 61 crystals, our DFT code and VASP agreed within 0.05 eV on a centre and 1 point on a share nine times in ten, but another choice of orbitals often changes a share by 10 to 60% of itself, and typically moves a centre by 0.1 eV, or by 0.3 for an early metal's d and 0.7 for a metal's p."}, "notes": ["Our DFT code projects the states on free atoms' orbitals, made orthogonal by Löwdin's method, and our own script averages over energy, so counts and shares are approximate.", "A shell's centre is the mean energy of the middle 80% of its filled states, over all its element's atoms, and its marks are the means around their 10% and 90% points. Its count includes its share of the bonds, so a formally empty shell has one too.", "What a shell has below the lowest energy that is counted, as in the 2s bands of N, O and F, is left out, so its count can be short.", "Energies are from the Fermi level, and states are counted down to −12 eV, or −17 for As 4s. A shell may have gaps between its marks, so its centre is a mean and needn't be a level. Weight in a distant band can pull a mark far out, and the centre too.", "Densities of states are of both spins, and are converged to about 5%, except beside narrow peaks and in dips. Those at the Fermi level are averaged over about 0.1 eV, so beside a steep edge they take in its tail.", "The rest of the states lies in shells that aren't named, such as most elements' outer s, or in no orbital, as between the atoms. Most metals' empty p shells aren't projected on, so their neighbours' counts and shares take in part of that weight.", "These states are calculated without spin–orbit coupling, which would split Hf 5d."], "values": {"filled_shells": {"Hf 5d": {"electrons_per_atom": 2.8, "centre_eV": -3.35, "lower_mark_eV": -6.8, "upper_mark_eV": -0.7}, "Al 3p": {"electrons_per_atom": 2.2, "centre_eV": -2.79, "lower_mark_eV": -6.4, "upper_mark_eV": -1.2}, "As 4s": {"electrons_per_atom": 1.4, "centre_eV": -11.97, "lower_mark_eV": -13.2, "upper_mark_eV": -8.8}, "As 4p": {"electrons_per_atom": 3.6, "centre_eV": -3.81, "lower_mark_eV": -6.3, "upper_mark_eV": -1.2}, "N 2p": {"electrons_per_atom": 4.0, "centre_eV": -5.87, "lower_mark_eV": -7.2, "upper_mark_eV": -4.4}}, "states_at_the_fermi_level_per_eV_per_atom": 0.3, "mean_states_per_eV_per_atom_in_ranges_from_the_fermi_level": {"−1.5 to 0 eV": 0.35, "−0.3 to 0 eV": 0.27, "0 to 0.3 eV": 0.3, "0 to 1.5 eV": 0.41}, "shares_at_the_fermi_level_percent": {"Hf 5d": 75, "Al 3p": 10, "N 2p": 5, "As 4p": 3, "As 4s": 1, "the rest": 7}, "states_at_the_fermi_level_per_eV_per_atom_of_its_element": {"Hf 5d": 0.45, "Al 3p": 0.23, "As 4s": 0.013, "As 4p": 0.071, "N 2p": 0.059}}, "structure": {"cell": {"a": 3.293, "c": 13.18}, "sites": [["Hf", "2g", 0, 0, 0.3577], ["Hf", "2h", "1/3", "2/3", 0.1703], ["Al", "1a", 0, 0, 0], ["As", "1d", "1/3", "2/3", 0.5], ["N", "2i", "2/3", "1/3", 0.2637]], "relaxed_in": "r²SCAN", "starting_structure": "a calculated one from the Open Quantum Materials Database"}, "ground_state": {"method": "r²SCAN", "program": "our DFT code", "energy_above_hull_meV_per_atom": 119, "magnetic_order": "none"}, "notes_on_the_results": {"notes": ["Within 1.5 eV of the Fermi level the density of states, per eV and atom and averaged over about 0.1 eV, is highest (0.56) at +1.10 eV. Within 1.5 eV of the Fermi level it is lowest (0.20) at −0.40 eV."]}, "run_times": {"this_property": ["Our DFT code, r²SCAN single point with density of states (8 atoms, 432 k-points, 2,645-point k-mesh for the density of states): 84 s on 4 vCPUs (Intel Xeon)."]}}